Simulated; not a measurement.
{"formula": "Ca4MgRh", "space_group": "C2/c", "property": "surface energy and work function", "of": {"face": "(0 1 0)", "termination": "2 Ca, with Mg at 0.52 Å beneath it as cut"}, "method": {"name": "r²SCAN on a slab", "program": "dft", "known_error": "In our r²SCAN tests, work functions were 0.2 eV too low on average and up to 0.7 (37 faces of 16 crystals), and five elements' mean surface energies within 21% of measurement; compounds' are untested."}, "notes": ["The surface stress is rough: in our test on one face of a metal, it went from 0.8 to 1.9 N/m with the mesh and the thickness.", "The cut breaks 7.2 Ca–Mg (3.42 Å) bonds per nm², for the two new faces together.", "The slab is bare and stoichiometric. A learned potential (PET-OMat) chose its cut and starting positions, from which r²SCAN relaxed it. A reconstruction may have been missed, and no other thickness was tried."], "values": {"surface_energy_J_per_m2": 0.45, "work_function_eV": 2.91, "tensile_surface_stress_averaged_over_directions_N_per_m": -0.1, "outer_atoms_move_out_from_slab_middle_A": {"Ca": 0.01}}, "structure": {"cell": {"a": 9.296, "b": 13.614, "c": 6.317, "beta": 109.39}, "sites": [["Ca", "8f", 0.1049, 0.1632, 0.0543], ["Ca", "8f", 0.2255, 0.4211, 0.3679], ["Mg", "4e", 0, 0.6252, 0.25], ["Rh", "4e", 0, 0.0006, 0.25]], "relaxed_in": "r²SCAN", "starting_structure": "a calculated one from the Alexandria database", "slab": {"atoms": 24, "thickness_A": 13.6, "surface_cell": {"a": 6.32, "b": 9.3, "gamma": 70.6}}}, "ground_state": {"method": "r²SCAN", "program": "dft", "energy_above_hull_meV_per_atom": 29, "magnetic_order": "none"}, "run_times": {"this_property": ["The learned potential PET-OMat, first guess at the structure, which DFT may not use (12 atoms): 12 s on 4 vCPUs (AMD EPYC).", "The learned potential PET-OMat, screening and relaxations of candidate slabs, 3 runs (at most 112 atoms): from 54 s (1 face) to 5.2 min (16 faces) on 16 vCPUs (AMD EPYC), summing to 7.0 min.", "r²SCAN relaxation in a fixed cell, 5 runs (24 atoms, cell with vacuum): from 39 s (24 k-points, 4 steps) to 2.0 min (25 k-points, 5 steps) on 16 vCPUs, summing to 6.0 min.", "r²SCAN single point, 8 runs: from 35 s (24 atoms, 49 k-points, cell with vacuum) to 91 s (24 atoms, 63 k-points, cell with vacuum) on 16 vCPUs, summing to 7.8 min.", "Together these used 5.6 vCPU-hours.", "These runs were for 5 cuts of its faces together."]}}